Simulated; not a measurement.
{"film": "amorphous In–Ga–Zn oxide (In:Ga:Zn = 2:1:2)", "defect": "one H in an oxygen vacancy", "method": "Plane-wave PAW DFT in VASP 6.6.1, with the potentials In_d, Ga_d_GW, Zn, O and H, at 450 eV, in a periodic amorphous cell of about 72 metal atoms, made self-consistent at the one k-point (¼, ¼, ¼). Each run begins with a rough one in PBEsol, which in a charged cell gives a BRMIX warning, as it starts from neutral atoms. Every run is a single point at a structure that r²SCAN relaxed in our DFT code, in a cell that a learned potential had quenched. A defect's structure is a minimum from a search about one site. It needn't be the lowest there, nor its charge the stable one. The cell has one defect for about 100 O, and a uniform background cancels any charge. Its O are matched to the perfect film's by the least movement, which also names any vacant site, and a distance from the defect is from the nearest of that site and its H. r²SCAN and LAK are meta-GGAs, and HSE06 is a screened hybrid. A quadrupole coupling, as NMR sees it, is C_Q = eQV_zz/h, where V_zz is the largest principal value in size of the electric field gradient at the nucleus, with the atoms at rest and no spin. η is that tensor's asymmetry, from 0 to 1, and near 1 the sign of C_Q means little. Q is 2.85783 for ²H, −25.58 for ¹⁷O, 772 for ¹¹⁵In, 107 for ⁷¹Ga and 122 for ⁶⁷Zn, in mb (Pyykkö, Mol. Phys. 116, 1328, 2018), the last good to 8%. The cores are frozen, so their polarisation is left out. The atoms described are any H, any hydroxyl's O, the nearest metal to any H on metal and, where electrons are trapped, the nearby metal or pair of metals whose spheres gain most s electrons in r²SCAN. Beside an H, those must also match the metals that hold the electrons in our DFT code. If that leaves no O or no metal, the most changed one is added, which is that within 4 Å whose 1s level the defect moves most, up or down. In, Ga and Zn count as bonded to O within 2.65, 2.35 and 2.5 Å, and to H within 2.45, 2.2 and 2.25, and H to O within 1.3.", "film's_making": "The film is modelled by 7 cubic, periodic and stoichiometric cells of 161 atoms, with no surface and no hydrogen of their own. A learned potential cooled each from a melt, at 10 K/ps from 1,900 to 700 K, at no pressure. 1 more of this film's cells was dropped for beginning to crystallise. r²SCAN relaxed the cells to zero pressure, though a cube keeps a shear stress of about 1 GPa, and aged them: it put a vacancy (neutral, and +2) or a proton at each O, or a hydride beside each metal atom, relaxed, undid that and relaxed again, and kept any form that was over 0.04 eV lower with no O–O or metal–metal bond. A wider search can still find lower ones. A sputtered or ALD film isn't made so, and its structure may differ.", "known_errors": "Against PySCF's r²SCAN with all electrons in 11 small molecules, the gradients at In, Ga and Zn were on average 10 to 12% too small with the usual potentials, and 2 to 4% with semicore ones, which free the next s and p shells. With either they were about 4% too small at O, and 3% too large at H. In four cells of amorphous InGaZnO₄, semicore potentials raised In's by 10%, Ga's by 9% and Zn's by 4%. No value here is corrected for that. In five defects' cells with the usual potentials, a cutoff of 600 eV or four k-points moved an element's in r²SCAN by under 1% on average. No larger cell was tried, and no second code has repeated a film.", "lab_check": "Against seven measured couplings of Zn, Ga and O in crystalline oxides and hydroxides, r²SCAN's median miss was 20%, which misses our bar of 15%, LAK's 20% and HSE06's 18%. r²SCAN's were 20 to 26% too small at three Ga, 43% at the one Zn, and up to 17% too large at three O. With semicore potentials, which we tried afterwards, its median miss was 18%. We found none at In or H, or in a film.", "series": "Quadrupole couplings: single H atoms in oxygen vacancies in amorphous In–Ga–Zn oxide (In:Ga:Zn = 2:1:2)", "cell": {"name": "cell 3, site 115", "atoms_with_no_defect": "In28 Ga14 Zn28 O91", "side_Å": 12.62, "film's_density_g/cm³": 6.03}, "charge": "−1", "hydrogen_is": "H on metal", "metals_about_the_vacant_site_in_the_perfect_film": "In3Ga", "atoms_within_4_Å_of_the_defect_or_described_below,_by_their_numbers_in_this_cell,_xyz_in_Å": "the vacant site: 1.39 -0.13 -1.13; H 160: 0.00 0.00 0.00; Ga 38: 2.24 -0.48 -2.40; In 12: -0.66 0.69 -1.40; In 18: -0.95 -0.78 1.72; O 112: 1.06 0.09 2.00; In 17: 1.07 -2.46 -0.94; O 138: -0.37 -2.32 0.51; In 2: 2.88 -0.30 0.85; O 126: -1.80 1.15 1.50; O 118: -0.02 2.60 -0.35; O 78: 2.92 1.73 0.13; O 116: -0.60 -1.53 -2.46; In 27: 0.31 2.14 1.74; O 137: 3.94 0.30 -2.40; O 119: 2.89 -2.29 0.23; O 159: -2.69 0.12 -1.51; O 101: 2.50 -2.56 -2.74; O 142: 1.77 -0.34 -4.25; O 149: -0.63 1.21 -3.39; Ga 28: 4.33 1.48 -1.05; In 16: -0.33 -0.65 -4.39; O 147: 5.09 0.05 -0.01; O 111: 1.94 3.27 -2.89; Zn 45: 1.38 3.76 -1.14; Zn 56: -1.95 -3.35 0.46; O 98: -2.80 -2.04 1.84", "about_this_form": ["A wider search in r²SCAN has since found a lower form at this site and charge.", "In r²SCAN this form's highest filled level lies over the conduction edge or within 0.3 eV of it, so in a larger cell the band may take its electrons.", "Its H is bonded as at charge +1, and metals nearby trap the two further electrons. Except in Ga-rich films with no In, such forms nearly always lie over their site's form at +1 in HSE06, even with the Fermi level at the conduction edge.", "The film doesn't go back once this defect is undone, so its changes include a lasting rearrangement."], "nuclei": [{"nucleus": "²H of atom 160", "is": "an H on metal", "neighbours_(and_how_many_O_each_metal_has)": "In at 1.70 Å (4 O), In at 2.11 Å (5 O); nearest O at 2.26 and 2.40 Å", "C_Q_MHz": {"r²SCAN": 0.071, "LAK": 0.074, "HSE06": 0.072}, "η": {"r²SCAN": 0.14, "LAK": 0.13, "HSE06": 0.15}}, {"nucleus": "¹⁷O of atom 111", "is": "the most changed O within 4 Å", "neighbours_(and_how_many_O_each_metal_has)": "Zn at 1.90 Å (4 O), In at 2.13 Å (6 O), In at 2.15 Å (5 O)", "from_the_defect_Å": 3.86, "in_the_perfect_film": "Ga at 1.95 Å (5 O), Zn at 1.99 Å (4 O), In at 2.24 Å (6 O), In at 2.26 Å (5 O)", "moved_from_there_Å": 0.55, "in_the_perfect_film_in_r²SCAN": {"C_Q_MHz": 2.42, "η": 0.33}, "C_Q_MHz": {"r²SCAN": 4.57, "LAK": 4.18, "HSE06": 4.83}, "η": {"r²SCAN": 0.35, "LAK": 0.35, "HSE06": 0.34}}, {"nucleus": "¹¹⁵In of atom 12", "is": "the nearest metal to an H on metal", "neighbours": "O at 2.06, 2.11, 2.27 and 2.46 Å; H at 1.70 Å; nearest metal Ga at 3.28 Å", "from_the_defect_Å": 1.7, "in_the_perfect_film": "O at 2.07, 2.15, 2.23, 2.25, 2.35 and 2.49 Å; nearest metal Ga at 3.12 Å", "moved_from_there_Å": 0.46, "in_the_perfect_film_in_r²SCAN": {"C_Q_MHz": -259, "η": 0.18}, "C_Q_MHz": {"r²SCAN": -501, "LAK": -495, "HSE06": -523}, "η": {"r²SCAN": 0.51, "LAK": 0.51, "HSE06": 0.5}}, {"nucleus": "⁷¹Ga of atom 38", "is": "a metal with a share of the trapped electrons", "neighbours": "O at 1.87, 1.92 and 2.12 Å; nearest metal In at 2.72 Å", "from_the_defect_Å": 1.56, "in_the_perfect_film": "O at 1.88, 1.89, 1.90, 1.95 and 2.11 Å; nearest metal Zn at 3.05 Å", "moved_from_there_Å": 1.35, "s_electrons_gained_in_r²SCAN": 0.23, "in_the_perfect_film_in_r²SCAN": {"C_Q_MHz": -3.6, "η": 0.93}, "C_Q_MHz": {"r²SCAN": 28.5, "LAK": 29.7, "HSE06": 29.7}, "η": {"r²SCAN": 0.81, "LAK": 0.88, "HSE06": 0.83}}], "other_atoms_within_4_Å": {"columns": "the atom (and its neighbours), its distance from the defect in Å, C_Q in MHz in the perfect film in r²SCAN, the same here in r²SCAN, LAK and HSE06, and η here in r²SCAN", "rows": ["In 18 (5 O and 1 H, was 5 O) 2.11 271 -234 -232 -247 0.73", "O 112 (In3Zn) 2.26 3.32 3.11 2.99 3.28 0.22", "In 17 (5 O, was 6 O) 2.37 -85 183 184 194 0.84", "O 138 (In2Zn, was In3Zn) 2.40 2.88 5.05 4.59 5.31 0.60", "In 2 (5 O, was 6 O) 2.47 158 169 167 181 0.96", "O 126 (In2Ga, was In3Ga) 2.61 -4.50 5.21 -4.86 5.46 0.98", "O 118 (In2Zn2) 2.63 1.95 -1.73 -1.66 -1.83 0.48", "O 78 (In2Ga, was In2GaZn) 2.71 1.92 3.77 3.52 3.92 0.44", "O 116 (In4, was In3) 2.78 3.95 2.92 2.70 3.10 0.94", "In 27 (6 O) 2.78 211 -209 -207 -219 0.67", "O 137 (InGa2Zn, was Ga2Zn) 2.87 4.38 3.69 3.43 3.76 0.64", "O 119 (In2Zn) 2.96 4.90 5.81 5.31 6.07 0.41", "O 159 (In3) 3.08 6.68 5.13 4.77 5.38 0.12", "O 101 (In3Ga, was In3) 3.12 5.69 3.63 3.35 3.84 0.38", "O 142 (In3Ga) 3.16 -1.86 -2.55 -2.45 -2.58 0.84", "O 149 (In3, was In3Ga) 3.32 1.93 5.03 4.62 5.30 0.13", "Ga 28 (4 O) 3.35 -25.1 21.1 21.3 22.0 0.78", "In 16 (5 O) 3.73 -167 196 194 204 0.72", "O 147 (In2GaZn) 3.86 1.10 0.91 0.89 0.91 0.78", "Zn 45 (4 O) 3.89 18.2 26.3 27.0 26.9 0.52", "Zn 56 (4 O) 3.91 25.1 19.3 19.5 19.6 0.82", "O 98 (InGaZn2) 3.93 3.64 2.44 2.32 2.48 0.76"]}, "run_times": ["r²SCAN ground state, with core levels and field gradients, in VASP, 2 runs (161 atoms): 564 to 808 s each on 16 vCPUs (AMD EPYC, Intel Xeon).", "LAK ground state, with core levels and field gradients, in VASP (161 atoms): 990 s on 16 vCPUs (AMD EPYC).", "HSE06 ground state, with core levels and field gradients, in VASP (161 atoms): 4,164 s on 16 vCPUs (AMD EPYC)."]}